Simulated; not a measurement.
{"formula": "KTlAgCl6", "space_group": "C2", "property": "effective masses", "method": {"name": "r²SCAN+rVV10 without spin–orbit coupling or phonons, as the bare bands' conductivity masses, averaged over each edge's carriers at 300 K", "program": "The DFT code and BoltzTraP2 26.3.1"}, "notes": ["A carrier's mass is the harmonic mean over directions.", "The distance to the next band is the least at one k-point, among the states within 0.1 eV of the edge.", "The moments are held in their order, which a real crystal may have lost at 300 K. Another order, even of nearly the same energy, can halve or double a heavy mass.", "Values are capped at 50 mₑ. A heavier mass is only rough, and the interpolation's noise can make it far too light.", "The remaining notes are on the crystal's structure and ground state.", "Without a U, the gap in r²SCAN+rVV10 of a compound with moments on an open d shell can be several times too narrow.", "r²SCAN+rVV10 can choose the wrong magnetic order, or give one to a crystal that really has none."], "caution": "Some of these results are doubtful; see the notes after them.", "values": {"electron_mass_mₑ": 12, "electron_masses_by_direction_mₑ": {"along b": 5.3, "at 8° from the normal to the ab plane": 26, "at 8° from a": "over 50"}, "electron_density_of_states_mass_mₑ": 7.8, "effective_density_of_conduction_states_at_300_K_per_cm3": 5.4e+20, "distance_to_the_next_conduction_band_of_its_spin_eV": 1.25, "hole_mass_mₑ": 12, "hole_masses_by_direction_mₑ": {"along b": 5.0, "at 10° from the normal to the ab plane": 33, "at 10° from a": 43}, "hole_density_of_states_mass_mₑ": 10, "effective_density_of_valence_states_at_300_K_per_cm3": 8.4e+20, "distance_to_the_next_valence_band_of_its_spin_eV": 0.22}, "structure": {"cell": {"a": 7.087, "b": 11.071, "c": 6.623, "beta": 95.31}, "sites": [["K", "2a", 0, 0, 0], ["Tl", "2b", 0, 0.6651, 0.5], ["Ag", "2b", 0, 0.3176, 0.5], ["Cl", "4c", 0.1237, 0.48, 0.7292], ["Cl", "4c", 0.1803, 0.8001, 0.7527], ["Cl", "4c", 0.1881, 0.1645, 0.7015]], "relaxed_in": "r²SCAN+rVV10", "starting_structure": "a calculated one from the Alexandria database"}, "ground_state": {"method": "r²SCAN+rVV10", "program": "dft", "energy_above_hull_meV_per_atom": 34, "magnetic_order": "antiferromagnetic", "kind_of_order_is_decided_in_this_method": false}, "notes_on_the_results": {"notes": ["Electrons: 5.31 mₑ along b, 25.6 at 8° from the normal to the ab plane and 69 at 8° from a, with a harmonic mean of 12.4. Their density-of-states mass, with all bands and valleys, is 7.76 mₑ. At the edge's own wavevector, the next band of its spin lies 1.73 eV higher. Among the states within 0.1 eV of the edge, that vertical distance falls to about 1.25 eV.", "The gap of these bands, 0.65 eV, is well under HSE06's, 1.64, so their edges may be other states than the real ones, or have other shapes.", "The magnetic cell is twice as large as the crystal's primitive cell. That folds the bands, so the next band can be the same one, brought from another wavevector.", "The remaining notes are on the crystal's structure and ground state.", "The magnetic order is undecided, since the lowest states are too close to rank with confidence.", "The gap depends on the order: in r²SCAN+rVV10 and on the same k-points, another state, with a net moment of 1.0 μB per formula unit, has a gap that is 0.11 eV narrower."], "on_the_method": {"known_error": "We have no test on magnets or on bands as narrow as its electrons' and holes', whose masses depend strongly on the functional, and whose real carriers often hop as small polarons."}}, "run_times": {"this_property": ["r²SCAN+rVV10 single point with band energies, 4 runs (18 atoms, 90 k-points, spin-polarised): from 42 s (bands at 205 k-points) to 3.9 min (bands at 320 k-points) on 16 vCPUs, summing to 9.1 min.", "BoltzTraP2, band interpolation and Boltzmann transport (18 atoms, 8 bands, 207 irreducible k-points): 3 s on 4 vCPUs (Intel Xeon).", "Together these used 2.4 vCPU-hours."]}}